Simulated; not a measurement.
{"formula": "Ga2GeO5", "space_group": "Cmcm", "property": "point defect", "of": {"defect": "F on O's site", "site": ["O", "8f", 0, 0.3112, 0.589]}, "method": {"name": "HSE06 supercell at one k-point, with the atoms held where r²SCAN left them after a search in PBEsol, and corrected for its size", "program": "VASP 6.6.1, with our DFT code for the band gap and the permittivities, and pydefect 0.10.1 for the correction"}, "notes": ["Only the nearest neighbours are listed, so longer bonds may be left out.", "The remaining notes are on the crystal's structure and ground state.", "The gap in r²SCAN is typically 20 to 30% too narrow, by our tests."], "caution": "Some of these results are doubtful; see the notes after them.", "structure": {"cell": {"a": 3.65, "b": 9.767, "c": 9.594}, "sites": [["Ga", "8f", 0, 0.133, 0.0678], ["Ge", "4c", 0, 0.8149, 0.25], ["O", "4c", 0, 0.2566, 0.25], ["O", "8f", 0, 0.0549, 0.6157], ["O", "8f", 0, 0.3112, 0.589]], "relaxed_in": "r²SCAN", "starting_structure": "a calculated one from the Alexandria database"}, "values": {"host_band_gap_eV": 4.55, "stable_charges": [1, 0], "transition_levels": [{"charges": "+1/0", "above_valence_band_eV": 4.53, "below_conduction_band_eV": 0.02, "kind": "shallow donor"}]}, "ground_state": {"method": "r²SCAN", "program": "our DFT code", "energy_above_hull_meV_per_atom": 56, "magnetic_order": "none"}, "notes_on_the_results": {"notes": ["Charges from +1 to −1 were calculated, in a supercell of 80 atoms whose images lie 9.6 Å apart. There, at one mean-value k-point, away from Γ, VASP relaxed 13 defect structures with PBEsol, and then, with r²SCAN, the best at each charge that the defect held. A relaxation stops, often at its first step in the second functional, once it is predicted to gain under 4 meV more in the first or 8 meV in the second, and that gain is counted. One that runs out of steps may have up to 50 meV left. The size correction (after Kumagai and Oba) uses a static permittivity of 10 to 36 by axis. Of three sites it is on the one that is lowest at a charge of +1, by 0.06 and 0.31 eV in PBEsol. Its other charges were started only there, and on another site its levels may differ.", "VASP then ran HSE06 on three of the defect's structures and on the perfect cell, with the atoms held. Those are the states that were stable in r²SCAN or might become so, and the hybrid hasn't tested any other charge. The valence-band top is the perfect cell's highest level, moved by r²SCAN's step from its k-point to the true top, and the gap of 4.5 eV is HSE06's by our DFT code.", "As the Fermi level rises through the gap, the defect's charge goes from +1 to 0. (+1/0) is shallow: no deeper state of its electron was found, and a hydrogen-like model with a calculated band mass of 0.28 free-electron masses binds it by roughly 0.016 eV. No negative state was found to be stable in the gap (though the crossing (+1/−1) lies only 0.28 eV inside the conduction band).", "Counting from the valence-band top, the study from r²SCAN's energies, in the same gap, has (+1/0) shallow, about 0.016 eV from the conduction-band bottom by a hydrogen-like model.", "At a charge of +1, it has 3 Ga at 1.96 to 2.48 Å, where O had 3 Ga at 1.92 to 2.30 Å and 1 Ge at 1.98 Å (of which 1 Ge is now 2.47 Å away), and lies 0.4 Å off the site.", "In HSE06 some of the charge is in a band at a charge of 0, so that state is left out.", "At a charge of −1 the extra electrons spread widely from each of the search's usual starting structures that settled in PBEsol, whose conduction band lies too low. So four distorted starting structures were relaxed again at a k-point where that band lies 1.17 eV higher. The lowest structure that kept those electrons localised was relaxed in r²SCAN at the usual k-point, and kept them there too.", "These further numbers aren't settled. A state at a charge of 0 isn't counted, since some of the charge is in a band. If it is counted, then by HSE06's own states, at +1, 0 and −1, (+1/0) lies 0.48 eV inside the conduction band. The energy of so spread an electron depends on the cell. At its one k-point, the perfect crystal's lowest empty level lies 0.81 eV above the conduction-band bottom, and the electron gains up to 0.15 eV by exchange with itself.", "A shallow level's depth isn't the hybrid's own, since the model takes its mass and permittivity from the study in r²SCAN. HSE06 often makes so wide a gap too narrow, by a few tenths of an eV or, in the widest, by over 2 eV, so levels may lie further from one edge or both than is given, and one just inside the true gap may be missed."], "on_the_method": {"known_error": "Twenty donors' levels were 0.13 eV from measured ones on average, but the eight deeper than 0.1 eV were 0.3 off and the worst 1.2."}}, "run_times": {"this_property": ["Our DFT code, r²SCAN single point (16 atoms, 81 k-points): 7 s on 4 vCPUs (AMD EPYC).", "Our DFT code, HSE06 single point with band energies (16 atoms, 30 k-points, bands at 3 k-points): 43 s on 16 vCPUs (AMD EPYC).", "Our DFT code, r²SCAN single point with band energies (16 atoms, 108 k-points, bands at 4 k-points): 9 s on 4 vCPUs (AMD EPYC).", "Our DFT code, r²SCAN DFPT Γ-point phonons, permittivity and Born charges with their ground state (16 atoms, 81 k-points, further k-points of its own for the field's response): 37 s on 16 vCPUs (AMD EPYC).", "pydefect, finite-size charge corrections, 18 runs: 2 to 4 s each on 4 vCPUs (AMD EPYC), summing to 56 s.", "Its runs, timed or not, include those on the perfect crystal, and the semilocal search for the defect's structures."]}}